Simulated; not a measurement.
{"formula": "Rb2CrI6", "space_group": "Fm-3m", "property": "orbital make-up of the electronic states", "method": {"name": "r²SCAN+U+rVV10 (U = 1 eV on Cr), with Löwdin's projections of the states", "program": "our DFT code", "known_error": "In our tests on eleven compounds of Cr to Ni, VASP's U, which acts on other orbitals than our DFT code's, gave the d states 1 to 9 points more of the valence edge, in one made the lowest empty state another band's, and moved the d states' centre up by up to 0.4 eV and the anion's p down by up to 0.6 in the five where those were compared, while another choice of orbitals often changes a share by 10 to 60% of itself."}, "notes": ["Our DFT code projects the states on free atoms' orbitals, made orthogonal by Löwdin's method, and our own script averages over energy, so counts and shares are approximate.", "A shell's centre is the mean energy of the middle 80% of its filled states, over all its element's atoms, and its marks are the means around their 10% and 90% points. Its count includes its share of the bonds, so a formally empty shell has one too.", "Energies are from the Fermi level, and states are counted down to −17 eV. A shell may have gaps between its marks, so its centre is a mean and needn't be a level. Weight in a distant band can pull a mark far out, and the centre too.", "The U lowers the filled states of the shell that it acts on and raises the empty ones, so these figures depend on its size.", "Densities of states are of both spins, and are converged to about 5%, except beside narrow peaks and in dips. Those at the Fermi level are averaged over about 0.1 eV, so beside a steep edge they take in its tail.", "The empty d shell of Rb isn't projected on, though those of Ca, Sr and Ba are. So the other atoms' figures take in part of that weight, and can read up to about a fifth higher than they would beside one of those three.", "The rest of the states lies in shells that aren't named, such as most elements' outer s, or in no orbital, as between the atoms. Most metals' empty p shells aren't projected on, so their neighbours' counts and shares take in part of that weight.", "These states are calculated without spin–orbit coupling, which would split I 5p and Rb 4p.", "The remaining notes are on the crystal's structure and ground state.", "r²SCAN+U+rVV10 can choose the wrong magnetic order, or give one to a crystal that really has none."], "caution": "The crystal's structure or ground state is in some doubt; see the notes after the results.", "structure": {"cell": {"a": 11.159}, "sites": [["Rb", "8c", 0.25, 0.25, 0.25], ["Cr", "4a", 0, 0, 0], ["I", "24e", 0.2444, 0, 0]], "relaxed_in": "r²SCAN+U+rVV10 (U = 1 eV on Cr)", "starting_structure": "a calculated one from the Alexandria database"}, "values": {"filled_shells": {"Rb 4p": {"electrons_per_atom": 6.0, "centre_eV": -10.19, "lower_mark_eV": -10.2, "upper_mark_eV": -10.1}, "Cr 3d": {"electrons_per_atom": 4.7, "centre_eV": -2.11, "lower_mark_eV": -3.4, "upper_mark_eV": -0.8}, "I 5p": {"electrons_per_atom": 5.4, "centre_eV": -1.53, "lower_mark_eV": -3.1, "upper_mark_eV": -0.3}}, "states_at_the_fermi_level_per_eV_per_atom": 0.69, "mean_states_per_eV_per_atom_in_ranges_from_the_fermi_level": {"−1.5 to 0 eV": 1.43, "−0.3 to 0 eV": 1.39, "0 to 0.3 eV": 0.37, "0 to 1.5 eV": 0.074}, "shares_at_the_fermi_level_percent": {"I 5p": 99, "the rest": 1}, "states_at_the_fermi_level_per_eV_per_atom_of_its_element": {"Cr 3d": 0.02, "I 5p": 1.03}}, "ground_state": {"method": "r²SCAN+U+rVV10", "program": "our DFT code", "energy_above_hull_meV_per_atom": 42, "magnetic_order": "antiferromagnetic"}, "notes_on_the_results": {"notes": ["Within 1.5 eV of the Fermi level the density of states, per eV and atom and averaged over about 0.1 eV, is highest (2.08) at −1.45 eV. It stays above half of that from −1.58 to −1.27 eV, which reaches beyond those 1.5 eV. Unaveraged, it is under 0.002, as in a gap or a very light band, from about +0.23 to +1.58 eV.", "The remaining notes are on the crystal's structure and ground state.", "The electrons with a U may settle in several states, and this is the lowest that a search found in this cell.", "The crystal comes out as a metal with its U, which suits insulators: a U favours moments, and an order of charges or orbitals that would open a gap can be missed.", "Spin–orbit coupling takes the ground state's density of states at the Fermi level from 0.69 to 0.86 per eV per atom. So large a change may come from a sharp peak, and is then unreliable."]}, "run_times": {"this_property": ["Our DFT code, r²SCAN+U+rVV10 single point with density of states (18 atoms, 6×6×6 k-mesh, 10×10×10 k-mesh for the density of states, spin-polarised): 3.7 min on 16 vCPUs (Intel Xeon)."]}}